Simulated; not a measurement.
{"formula": "MgAg2Au9", "space_group": "P4/mmm", "property": "optical response and colour of a metal", "method": {"name": "r²SCAN", "program": "dft", "known_error": "In our tests on 21 metals, its reflectance near 633 nm missed the measured one by 4 percentage points in the median, but by 19 to 28 in copper, TiN and AuAl₂, and in an earlier test by 38 in VN."}, "notes": ["The spectrum is that of independent particles, without local fields or spin–orbit coupling. The free electrons' damping isn't calculated, but taken as 0.1 eV. The transitions between bands are smeared by 0.1 eV, and their lifetimes, which would smooth peaks and dips, are left out.", "A reflectance is a flat surface's at normal incidence, and the colour is that of its mirror reflection in daylight. They and ε are means over polarisations. The film is free-standing and has that mean ε, and the sunlight is AM1.5G. The sphere is far smaller than the wavelength, and a value for a range is a mean over photon energy. The dip is the lowest clear local minimum from 390 to 750 nm, and its place is only rough.", "r²SCAN puts the filled d bands of Au too high, so any transitions from them begin too low, in a true metal by some tenths of an eV.", "The lowest plasmon is taken as the first energy at which ε₁ rises through zero with an ε₂ under 2, or under 5 if that zero is sharp."], "structure": {"cell": {"a": 4.118, "c": 12.286}, "sites": [["Mg", "1a", 0, 0, 0], ["Ag", "2g", 0, 0, 0.3337], ["Au", "1c", 0.5, 0.5, 0], ["Au", "2e", 0, 0.5, 0.5], ["Au", "2h", 0.5, 0.5, 0.3325], ["Au", "4i", 0, 0.5, 0.1641]], "relaxed_in": "r²SCAN", "starting_structure": "a calculated one from the Alexandria database"}, "values": {"unscreened_plasma_energy_of_free_electrons_eV": 7.52, "least_unscreened_plasma_energy_over_polarisations_eV": 7.24, "polarisation_of_plasmon_and_onset": "none, as they are those of the mean ε", "lowest_plasmon_eV": null, "interband_onset_eV": null, "reflectance_percent": {"450 nm": 44, "550 nm": 73, "633 nm": 89, "650 nm": 90}, "permittivity_at_633_nm": {"ε1": -14, "ε2": 3.3}, "dip_in_reflectance": {"wavelength_nm": 440, "reflectance_percent": 44}, "interband_ε2": {"0.5 eV": 88, "0.75 eV": 27, "1 eV": 11, "1.25 eV": 6.9, "1.5 eV": 4.6, "2 eV": 2.5, "3 eV": 8.6, "5 eV": 4.2}, "plasmonic_quality_−ε1/ε2_at_633_nm": 4.2, "colour_CIELAB": {"L*": 88, "a*": 9, "b*": 25, "C*": 27}, "sunlight_absorbed_by_an_opaque_piece_percent": 19, "daylight_through_a_10_nm_film_percent": 58, "width_of_hyperbolic_range_eV": 0.0, "absorption_of_a_small_sphere_in_water_um2_per_um3": {"400 to 700 nm": 31, "700 to 1350 nm": 1.1}, "mean_interband_ε2_from_800_to_2500_nm": 20}, "ground_state": {"method": "r²SCAN", "program": "dft", "energy_above_hull_meV_per_atom": 1, "magnetic_order": "none"}, "notes_on_the_results": {"notes": ["The free electrons' plasma energy is 7.52 eV (7.7 across c and 7.2 along c). The mean ε₁ first rises through zero at 5.91 eV, but with an ε₂ of 3.8 that is too damped to count as a plasmon. With such a loss a zero counts only if its width is under a fifth of its energy, and this one's width is more than that energy. The mean ε has no plasmon up to 24 eV.", "Up to 8 eV, the mean ε₂ of the transitions between bands has a local peak of 8.7 at 3.0 eV. It is already over 1 at 0.3 eV, the lowest energy that is looked at, so no onset is given.", "Between 0.5 and 5 eV, a small sphere of it in water absorbs with its most prominent peak at 2.33 eV, where its cross-section for each volume is 58 μm² per μm³ and ε is −4.6 + 4.0i. By 5 eV that cross-section has risen further, to 88. The sphere's plasmon needs ε₁ near −3.5 and a small ε₂.", "From 5.64 eV to 5.96 eV, ε₁ is negative for one polarisation and positive for another. But to count as hyperbolic it has to be larger in size than ε₂ in both, and no such range is 0.05 eV wide. Within that stretch it comes nearest at 5.76 eV, where ε is 0.08 + 4.0i across c and −0.20 + 3.9i along c."]}, "run_times": {"this_property": ["r²SCAN single point with independent-particle optics (12 atoms, 288 k-points, 177 bands, k·p interpolation between the k-points): 2.8 min on 4 vCPUs (AMD EPYC)."]}}